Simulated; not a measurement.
{"formula": "Sc2PdZn6", "space_group": "C2/m", "property": "Bader charges", "method": {"name": "r²SCAN, with Bader's analysis of the density", "program": "our DFT code", "known_error": "In our tests on over 100 crystals, our DFT code's and VASP's mean charges of an element differed by 0.01 e in the median, and by about 0.3 e at most, in perchlorates, where our DFT code's match a calculation with all the electrons."}, "notes": ["A Bader charge is not an oxidation state: in a salt it's usually smaller, and in an alloy it also counts how the atoms share the space.", "Our own script averages the atoms' charges, and gives any maximum of the density on a bond between two like atoms of a non-metal or metalloid to those atoms.", "Electrons between the atoms, as in an electride, count as an atom's unless the density has a maximum there."], "values": {"mean_charges_e": {"Sc": 1.56, "Pd": -1.2, "Zn": -0.32}, "mean_basin_volumes_Å3": {"Sc": 12.2, "Pd": 22.1, "Zn": 16.5}}, "structure": {"cell": {"a": 9.015, "b": 5.593, "c": 5.8, "beta": 95.77}, "sites": [["Sc", "4i", 0.3361, 0, 0.1324], ["Pd", "2a", 0, 0, 0], ["Zn", "4i", 0.1607, 0, 0.6802], ["Zn", "8j", 0.1001, 0.2717, 0.3411]], "relaxed_in": "r²SCAN", "starting_structure": "a calculated one from the Alexandria database"}, "ground_state": {"method": "r²SCAN", "program": "our DFT code", "energy_above_hull_meV_per_atom": 57, "magnetic_order": "none"}, "run_times": {"this_property": ["Our DFT code, r²SCAN single point with Bader charges (9 atoms, 675 k-points): 16 s on 16 vCPUs (AMD EPYC)."]}}